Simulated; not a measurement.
{"formula": "BaZrS3", "space_group": "Pnma", "property": "point defect", "of": {"defect": "V on Zr's site"}, "method": {"name": "HSE06 supercell at one k-point, with the atoms held where r²SCAN+rVV10 left them after a search in PBEsol, and corrected for its size", "program": "VASP 6.6.1, with our DFT code for the band gap and the permittivities, and pydefect 0.10.1 for the correction", "known_error": "Twelve levels of V to Ni in five semiconductors, none an oxide or halide, lay 0.2 eV too near the valence band on average and up to 0.75."}, "notes": ["Charges from +1 to −3 were calculated, in a supercell of 60 atoms whose images lie 10.0 Å apart. There, at one mean-value k-point, away from Γ, VASP relaxed 26 defect structures with PBEsol, and then, with r²SCAN+rVV10, the best at each charge that the defect held. A relaxation stops, often at its first step in the second functional, once it is predicted to gain under 4 meV more in the first or 8 meV in the second, and that gain is counted. One that runs out of steps may have up to 50 meV left. The size correction (after Kumagai and Oba) uses a static permittivity of 59 to 66 by axis.", "VASP then ran HSE06 on five of the defect's structures and on the perfect cell, with the atoms held. Those are the states that were stable in r²SCAN or might become so, with any other spin that lay lowest in PBEsol but that neither of the two could hold, and the hybrid hasn't tested any other charge. The valence-band top is the perfect cell's highest level, moved by r²SCAN's step from its k-point to the true top, and the gap of 1.8 eV is HSE06's by our DFT code.", "Where V has a partly filled d or f shell, its levels are less sure, since its structures and spins come from semilocal functionals, and a hybrid too can misplace such a shell.", "Only the nearest neighbours are listed, so longer bonds may be left out.", "The remaining notes are on the crystal's structure and ground state.", "The gap in r²SCAN+rVV10 is typically 20 to 30% too narrow, by our tests."], "caution": "Some of these results are doubtful; see the notes after them.", "structure": {"cell": {"a": 7.098, "b": 9.993, "c": 7.011}, "sites": [["Ba", "4c", 0.0467, 0.25, 0.4902], ["Zr", "4a", 0, 0, 0], ["S", "4c", 0.4951, 0.25, 0.5633], ["S", "8d", 0.2105, 0.533, 0.7105]], "relaxed_in": "r²SCAN+rVV10", "starting_structure": "a calculated one from the Materials Project"}, "values": {"host_band_gap_eV": 1.81, "stable_charges": [1, 0, -1, -2], "transition_levels": [{"charges": "+1/0", "above_valence_band_eV": 0.43, "below_conduction_band_eV": 1.38}, {"charges": "0/-1", "above_valence_band_eV": 0.64, "below_conduction_band_eV": 1.17}, {"charges": "-1/-2", "above_valence_band_eV": 1.5, "below_conduction_band_eV": 0.31}]}, "ground_state": {"method": "r²SCAN+rVV10", "program": "our DFT code", "energy_above_hull_meV_per_atom": 0, "magnetic_order": "none"}, "notes_on_the_results": {"notes": ["As the Fermi level rises through the gap, the defect's charge goes from +1 to 0, then −1, then −2. (+1/0) lies 0.43 eV above the valence-band top and 1.38 eV below the conduction-band bottom. (0/−1) lies 0.64 eV above the valence-band top and 1.17 eV below the conduction-band bottom. (−1/−2) lies 1.50 eV above the valence-band top and 0.31 eV below the conduction-band bottom.", "Counting from the valence-band top, the study from r²SCAN+rVV10's energies, in the same gap, has (+1/0) at 0.86 eV; (0/−1) at 0.99 eV; (−1/−2) at 1.50 eV.", "At a charge of +1, it has 5 S at 2.16 to 2.66 Å, where Zr had 6 S at 2.54 Å (of which 1 S is now 2.76 Å away), and lies 0.4 Å off the site. At a charge of 0, with one unpaired electron and 85% of the atoms' spin on one V, it has 6 S at 2.19 to 2.69 Å, where Zr had 6 S at 2.54 Å, and lies 0.3 Å off the site. At a charge of −1, with two unpaired electrons and 93% of the atoms' spin on one V, it has 6 S at 2.46 to 2.50 Å, where Zr had 6 S at 2.54 Å. At a charge of −2, with three unpaired electrons and 90% of the atoms' spin on one V, it has 6 S at 2.49 to 2.51 Å, where Zr had 6 S at 2.54 Å.", "In HSE06 some of the charge is in a band at a charge of −3, so that state is left out.", "The charge 0 is stable by only 0.11 eV, which is within this method's error, so it may not be stable at all."]}, "run_times": {"this_property": ["Our DFT code, r²SCAN single point, 2 runs (20 atoms): 14 s (24 k-points) and 29 s (90 k-points) on 4 vCPUs (Intel Xeon 6975P-C).", "Our DFT code, r²SCAN single point with band energies, 4 runs (20 atoms): from 12 s (32 k-points, bands at 4 k-points) to 36 s (24 k-points, bands at 57 k-points) on 4 vCPUs, summing to 1.8 min.", "Our DFT code, HSE06 single point with band energies (20 atoms, 32 k-points, bands at 4 k-points): 2.2 min on 32 vCPUs (AMD EPYC).", "Our DFT code, r²SCAN DFPT Γ-point phonons, permittivity and Born charges with their ground state (20 atoms, 72 k-points, further k-points of its own for the field's response): 2.7 min on 16 vCPUs (AMD EPYC).", "pydefect, finite-size charge corrections, 31 runs: 2 to 4 s each on 4 vCPUs (AMD EPYC), summing to 95 s.", "Its runs, timed or not, include those on the perfect crystal, and the semilocal search for the defect's structures."]}}